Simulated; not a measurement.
{"formula": "HfTi2Te", "space_group": "Pnma", "property": "relaxed structure and formation energy", "method": {"name": "r²SCAN", "program": "dft", "known_error": "On compounds other than oxides and halides in our tests, it missed measured formation enthalpies by 0.06 eV per atom and volumes by 1.6% on average. Its competing phases and elements may have used any of our builds. Put on one zero, their energies agreed within 0.13 meV per atom in nine of ten, but about one magnetic run in fifty ended in another state."}, "notes": ["A learned potential took the relaxation's first steps, and DFT finished it. No distortion of lower symmetry was looked for, except any that an order of spins or orbitals brings, so the crystal may be unstable against one.", "The values with spin–orbit coupling rest on a further run, with no atom moved and the spins started along c. All the others leave it out.", "The hull is built from a list of measured and predicted phases of these elements, in the same method. Most of those were relaxed by a learned potential and then loosely by DFT, which in a few left the potential's cell as it was.", "In our tests the cohesive energies of 22 transition metals missed by 0.4 eV per atom on average, and a compound carries its elements' errors in proportion.", "The states at the Fermi level are averaged over about 0.1 eV.", "A label such as Ti1 counts that element's sites, in the structure's order.", "The formation energy is relative to hcp Hf, ω-Ti (lower in r²SCAN than its usual form) and trigonal Te.", "Our list of phases has no other structure of this formula, so none was compared."], "caution": "Some of these results are doubtful; see the notes after them.", "structure": {"cell": {"a": 7.066, "b": 3.79, "c": 11.734}, "sites": [["Hf", "4c", 0.2376, 0.25, 0.1776], ["Ti", "4c", 0.3255, 0.25, 0.4881], ["Ti", "4c", 0.4604, 0.25, 0.9157], ["Te", "4c", 0.0759, 0.25, 0.8247]], "relaxed_in": "r²SCAN", "before_relaxation": {"source": "a calculated one from the Alexandria database", "space_group": "Pnma", "cell": {"a": 7.108, "b": 3.791, "c": 11.739}, "sites": [["Hf", "4c", 0.2388, 0.25, 0.177], ["Ti", "4c", 0.3242, 0.25, 0.4873], ["Ti", "4c", 0.4584, 0.25, 0.9157], ["Te", "4c", 0.074, 0.25, 0.8244]]}}, "values": {"formation_energy_eV_per_atom": -0.409, "energy_above_hull_meV_per_atom": 40, "cohesive_energy_eV_per_atom": 4.91, "band_gap_eV": 0.0, "states_at_fermi_level_per_eV_per_atom": 0.8, "unenhanced_sommerfeld_coefficient_mJ_per_K2_per_mol_of_atoms": 1.89, "density_g_per_cm3": 8.49, "volume_Å3_per_atom": 19.64, "magnetic_order": "ferrimagnetic", "kind_of_order_is_decided_in_this_method": false, "net_moment_μB_per_formula_unit": 0.02, "formation_energy_with_spin_orbit_eV_per_atom": -0.402, "band_gap_with_spin_orbit_eV": 0.0, "states_at_fermi_level_with_spin_orbit_per_eV_per_atom": 0.79, "dimensions_of_bonding": 3, "is_polar": false, "nearest_neighbours_Å": {"Ti–Te": 2.78, "Ti–Ti": 2.8, "Hf–Te": 2.88}, "neighbours": {"Hf": "4 Te (2 at 2.88 and 2 at 2.92 Å), 9 Ti (4 at 2.95 to 3.06 and 5 at 3.45 to 3.70 Å) and 2 Hf at 3.79 Å", "Ti1": "3 Te (2 at 2.78 and 1 at 2.82 Å), 5 Ti (1 at 2.82, 2 at 2.90 and 2 at 3.12 Å) and 3 Hf (2 at 2.95 and 1 at 3.50 Å)", "Ti2": "5 Ti (2 at 2.80, 1 at 2.82 and 2 at 2.90 Å), 2 Te at 2.92 and 2.94 Å and 3 Hf (2 at 3.06 and 1 at 3.45 Å)", "Te": "5 Ti at 2.78 to 2.94 Å and 4 Hf (2 at 2.88 and 2 at 2.92 Å)"}, "lowest_mixture_of_other_formulas": [{"formula": "HfTi2", "space_group": "P6/mmm", "share_of_atoms": 0.419, "formation_energy_eV_per_atom": -0.017, "structure_is_from": "OQMD"}, {"formula": "Ti5Te4", "space_group": "I4/m", "share_of_atoms": 0.397, "formation_energy_eV_per_atom": -0.788, "structure_is_from": "the Materials Project"}, {"formula": "Hf3Te2", "space_group": "I4/mmm", "share_of_atoms": 0.184, "formation_energy_eV_per_atom": -0.698, "structure_is_from": "the Materials Project"}], "energy_above_that_mixture_meV_per_atom": 40}, "notes_on_the_results": {"notes": ["Its moments are too faint for the states to be ranked, so the kind of order isn't decided.", "Through its 4 Te, Hf shares edges with 4 Hf and 4 Ti, and corners with 4 Hf (Hf–Te–Hf 140°) and 12 Ti. Through its 3 Te, Ti1 shares edges with 2 Hf and 2 Ti, and corners with 8 Hf and 8 Ti (Ti–Te–Ti 61 to 137°). Through its 2 Te, Ti2 shares edges with 2 Hf, and corners with 4 Hf and 8 Ti (Ti–Te–Ti 61 to 137°).", "DFT often gives a metal weak moments that the real one lacks, so this one's may not be real."]}, "run_times": {"relaxation_and_ground_state": ["The learned potential PET-MAD, first guess at the structure, which DFT may not use (16 atoms): 17 s on 4 vCPUs (AMD EPYC).", "r²SCAN single point, 2 runs (16 atoms): 47 s (30 k-points, spin-polarised) and 47 s (162 k-points, light settings) on 4 vCPUs (Intel Xeon).", "r²SCAN single point, 9 runs (16 atoms, spin-polarised): from 23 s to 97 s (both of those: 162 k-points, light settings) on 16 vCPUs, summing to 7.7 min.", "r²SCAN relaxation (16 atoms, 120 k-points, spin-polarised, 6 steps): 3.0 min on 16 vCPUs (Intel Xeon).", "r²SCAN single point with band energies (16 atoms, 270 k-points, bands at 150 k-points, spin-polarised): 72 s on 16 vCPUs (Intel Xeon).", "r²SCAN single point with density of states (16 atoms, 72 k-points, 576-point k-mesh for the density of states, spin-polarised): 36 s on 16 vCPUs (Intel Xeon).", "r²SCAN+SOC single point with density of states (16 atoms, 72 k-points, 576-point k-mesh for the density of states): 6.5 min on 16 vCPUs (Intel Xeon).", "Together these used 5.2 vCPU-hours."]}}